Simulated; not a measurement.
{"step": "CH3N(CH2)CH2CN(CH3)CH3* → CH3N(CH)CH2CN(CH3)CH3* + H*", "face": "Ni(111)", "about": "Part of a network of reactions for the thermal atomic layer deposition of Ni on itself. The slab was cut from the crystal at rev-vdW-DF2's lattice (a = 3.497 Å), and is 6.1 Å thick, with its lowest 50% of atoms held. It's a magnet in rev-vdW-DF2, with up to 0.7 μB on an atom, and the learned potentials that proposed its structures take no spin. In rev-vdW-DF2's tests of this slab with Cl, CO and an adatom, a finer k-mesh than the energies' moved an energy of adsorption by up to 0.01 eV (0.8%), a wider cell (where the site was the same) by 0.007 eV (0.4%), and more held layers by 0.01 eV (0.6%), where the percentages are of those energies' mean size. r²SCAN+rVV10 makes the clean slab a stronger magnet than rev-vdW-DF2 does (0.81 μB an atom against 0.65), and can stand apart on it: counted from CH₄ and H₂, it puts a C atom 0.48 eV higher, against at most 0.13 on the pure metals without spin.", "method": "Plane-wave PAW DFT in our DFT code. rev-vdW-DF2 made the structures and vibrations, from starts that learned potentials proposed, and r²SCAN+rVV10, optB88-vdW and RPBE are single points on those structures. optB88-vdW is close kin to rev-vdW-DF2, so their agreement shows little, and RPBE has no dispersion, so it binds large fragments too weakly. A star marks what is adsorbed. Each fragment is alone in its cell on a clean face, where a film that grows is crowded and rough. Energies are electronic, with no zero-point energy unless they say so. The slab is Ni64, with its lowest 32 atoms held, in a cell of 0.85 nm² by 25 Å, with a dipole correction. Its k-mesh is 2×2 shifted for structures and 3×3 shifted for energies, which are extrapolated from a Gaussian smearing of 0.2 eV. Each energy had a search for lower electronic states. rev-vdW-DF2's also tested for a magnet, and the other methods have spin only where it found one. Wavenumbers are with the slab held still, so by the reduced mass the stretch of a bond to one of its atoms is too low, by up to about half where that atom is much the lighter. Reactants and products are each at their lowest found, and apart, from runs that aren't among those timed here. Atoms count as bonded within 1.22 times the sum of their covalent radii plus 0.1 Å, and hollows of different stacking aren't told apart.", "search": "The learned potential PET-MAD began 18 scans and 40 guesses with the bonds half made, and refined the lowest, which it also tried at 24 other places. Another learned potential climbed from 32 copies of the lowest tops. DFT tried 1 of the lowest paths, and a lower one may exist. Moves between sites and conformers are taken to be faster than the step. One calculator jumped between all these structures, which is the likely cause of any warning on its trajectory's energy.", "known_errors": ["Against 15 barriers of small molecules on Ru, Rh, Ir and NiAl, derived from measurements (three are those of functionals that match molecular beams, one of them RPBE), the mean absolute error was 0.41 eV (46% of the mean size) in rev-vdW-DF2, 0.50 (55%) in r²SCAN+rVV10, 0.35 (39%) in optB88-vdW and 0.16 (18%) in RPBE. On average rev-vdW-DF2 put the 7 from the gas 0.56 eV (77%) too low, the 5 splittings on the surface 0.29 eV (31%) too low and the 3 recombinations 0.28 eV (22%) too high. In rev-vdW-DF2, 29 differences between them of over 0.2 eV (0.87 on average) were 58% off, and 86% had the right sign. So rev-vdW-DF2 missed our pass mark (0.2 eV and 25%, with differences under 50% off and 85% right in sign). RPBE met it. Trends between faces are barely tested. No measured case had a halogen, a precursor or a large ligand, or was on Mo or a silicide.", "A random 162 steps were searched again on PET-MAD alone, about three times as hard and from another seed. In rev-vdW-DF2 its top was over 0.1 eV lower (about 14% of a typical barrier) in 24, and that much higher in 11. Only 10 of the lower ones were converged saddles that lead to the products, and those were at most 0.5 eV lower.", "As a test of the program alone, VASP made r²SCAN+rVV10 single points on the same structures for 1099 steps of smaller fragments without spin. Its barriers differed from our DFT code's by a mean 0.004 eV (0.6% of their mean size), and by at most 0.03."], "outcome": "The top is a saddle that was converged on DFT's forces, with a negative curvature along its mode. DFT relaxations from its two sides gave the structures before and after it. Those could stop at 0.05 eV/Å, so either may be a shelf and no true minimum.", "top_above_the_reactants_eV": {"rev-vdW-DF2": 0.62, "r²SCAN+rVV10": 0.52, "optB88-vdW": 0.74, "RPBE": 0.73, "range": "0.22 eV, 34% of their mean size (0.22 eV without RPBE)"}, "reaction_energy_eV": {"rev-vdW-DF2": 0.05, "r²SCAN+rVV10": 0.04, "optB88-vdW": 0.15, "RPBE": 0.15, "range": "0.11 eV, of values near zero (0.11 eV without RPBE)", "signs": "agree"}, "rates": {"about": "By transition-state theory, at kT/h over the highest in free energy of the top and the two sides, with no tunnelling, diffusion or count of equivalent paths. Where two fragments meet, a constant is per site, and is to be multiplied by both coverages. The adsorbate's atoms vibrate harmonically on a rigid slab, with imaginary modes and those under 50 cm⁻¹ raised to that, which understates the entropy of what is loosely bound.", "°C": [200, 300, 400], "forward": {"rev-vdW-DF2_zero_point_change_to_the_top_eV": -0.16, "rev-vdW-DF2_prefactor_over_the_top_at_300_°C_per_s": "5.8e+12", "log10_rate_constant_per_s": {"rev-vdW-DF2": [7.7, 8.7, 9.3], "r²SCAN+rVV10": [8.8, 9.5, 10.1], "optB88-vdW": [6.4, 7.6, 8.4], "RPBE": [6.6, 7.7, 8.5], "range": [2.4, 1.9, 1.7], "range_without_RPBE": [2.4, 1.9, 1.7]}}, "backward": {"rev-vdW-DF2_zero_point_change_to_the_top_eV": -0.01, "rev-vdW-DF2_prefactor_over_the_top_at_300_°C_per_s": "9.9e+12", "log10_rate_constant_per_s": {"rev-vdW-DF2": [6.9, 8.0, 8.8], "r²SCAN+rVV10": [7.9, 8.9, 9.5], "optB88-vdW": [6.8, 7.9, 8.7], "RPBE": [6.9, 8.0, 8.8], "range": [1.1, 1.0, 0.8], "range_without_RPBE": [1.1, 1.0, 0.8]}}}, "in_rev-vdW-DF2": {"apart": {"CH3N(CH2)CH2CN(CH3)CH3*": "C to 1 Ni; N to 1 Ni (×2); C to 2 Ni", "CH3N(CH)CH2CN(CH3)CH3*": "C to 2 Ni; N to 1 Ni (×2); C to 3 Ni", "H*": "H to 3 Ni"}, "along_the_path": {"before": {"eV_against_the_top_on_the_structures_mesh": -0.39, "parting_C1–H2_Å": 1.14, "bonded": "C to 2 Ni; H to 1 Ni; N to 1 Ni (×2); C to 3 Ni"}, "top": {"eV_against_the_top_on_the_structures_mesh": 0.0, "parting_C1–H2_Å": 1.64, "bonded": "C to 2 Ni; H to 1 Ni; N to 1 Ni (×2); C to 3 Ni"}, "after": {"eV_against_the_top_on_the_structures_mesh": -0.5, "parting_C1–H2_Å": 2.55, "bonded": "C to 2 Ni; H to 3 Ni; N to 1 Ni (×2); C to 3 Ni"}}, "at_the_top": {"bonds_to_the_slab_Å": {"C1–Ni(s)": [1.88, 1.97], "H2–Ni(s)": [1.5], "N4–Ni(s)": [2.03], "C12–Ni(s)": [1.9, 1.94, 2.32], "N13–Ni(s)": [2.02]}, "own_bonds_Å": {"C1–N4": 1.49, "N4–C5": 1.47, "N4–C9": 1.47, "C9–C12": 1.53, "C12–N13": 1.47, "N13–C14": 1.48, "N13–C18": 1.48}, "bader_charge_e": -0.58, "bader_charges_e": {"C1": -0.0, "N4": -0.93, "C5": 0.3, "C9": 0.31, "C12": -0.0, "N13": -0.94, "C14": 0.29, "C18": 0.29}, "work_function_eV": {"clean": 5.33, "with_it": 3.47}, "d_band_centre_of_the_bonded_atoms_when_clean_eV": -1.46, "moment_of_the_cell_μB": {"clean": 41.45, "with_it": 39.66}, "largest_move_of_a_slab_atom_Å": 0.25, "wavenumbers_cm-1": "884i 101 120 129 173 185 212 232 245 255 274 286 296 345 384 421 460 472 563 577 588 630 805 831 904 921 955 975 988 1009 1068 1080 1100 1122 1138 1157 1166 1205 1224 1290 1366 1384 1392 1406 1413 1421 1423 1426 1430 1436 1838 2806 2868 2875 2880 2884 2934 2944 2965 2972 3001 3006 3014", "structure_Å": "C1 0.00 0.00 1.58; H2 1.63 0.09 1.43; H3 -0.04 0.70 2.44; N4 -0.20 -1.40 2.03; C5 0.80 -1.92 2.98; H6 0.80 -1.32 3.91; H7 0.57 -2.97 3.21; H8 1.80 -1.89 2.52; C9 -1.56 -1.43 2.60; H10 -1.56 -0.85 3.55; H11 -1.84 -2.47 2.83; C12 -2.45 -0.77 1.55; N13 -3.63 -0.08 2.08; C14 -3.35 1.14 2.88; H15 -2.98 0.87 3.89; H16 -2.60 1.75 2.36; H17 -4.28 1.71 2.98; C18 -4.55 -0.94 2.85; H19 -4.12 -1.19 3.84; H20 -5.51 -0.42 2.98; H21 -4.73 -1.88 2.29; Ni(s) -1.42 0.24 0.25; Ni(s) 1.06 0.24 0.05; Ni(s) -0.18 -2.01 0.09; Ni(s) -3.98 0.23 0.12; Ni(s) -2.72 -1.92 0.05"}}, "run_times": ["a search for a fragment's poses with the learned potential PET-MAD (85 atoms): 482 s on 16 vCPUs (AMD EPYC).", "a search for a step's saddles with the learned potential PET-MAD (85 atoms): 438 s on 16 vCPUs (AMD EPYC).", "rev-vdW-DF2 search for a saddle and its ends in our DFT code, with the learned potential PET-MAD choosing the steps (85 atoms): 554 s on 16 vCPUs (AMD EPYC).", "rev-vdW-DF2 relaxation of a slab in our DFT code (64 atoms): 78 s on 16 vCPUs (AMD EPYC).", "rev-vdW-DF2 single point on a slab in our DFT code, with a search for lower electronic states, 3 runs (64 to 85 atoms): 123 to 237 s each on 16 vCPUs (AMD EPYC).", "r²SCAN+rVV10 single point on a slab in our DFT code, with a search for lower electronic states, 2 runs (64 to 85 atoms): 491 to 859 s each on 16 vCPUs (AMD EPYC).", "optB88-vdW single point on a slab in our DFT code, with a search for lower electronic states, 2 runs (64 to 85 atoms): 351 to 463 s each on 16 vCPUs (AMD EPYC, Intel Xeon).", "RPBE single point on a slab in our DFT code, with a search for lower electronic states, 2 runs (64 to 85 atoms): 187 to 247 s each on 16 vCPUs (AMD EPYC, Intel Xeon).", "searches for saddles and their ends with a learned potential, and not DFT (85 atoms): 12 s on one shared H100.", "rev-vdW-DF2 force constants of an adsorbate by finite differences in our DFT code, 4 runs (85 atoms): 615 to 1,099 s each on 16 vCPUs (AMD EPYC, Intel Xeon)."]}